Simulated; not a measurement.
{"formula": "Ti3Ir2Si3", "space_group": "Cmcm", "property": "electric field gradients and quadrupole couplings", "method": {"name": "r²SCAN", "program": "dft", "known_error": "These runs use's own PAW data, which differ from the ground state's."}, "notes": ["The gradients are for atoms at rest. Vzz is the tensor's principal value of largest size. A coupling is the size of eQVzz/h, for the isotope's tabulated quadrupole moment Q (Stone, IAEA, INDC(NDS)-0833, 2021). A site's number counts its element's sites in the structure's order.", "Spin–orbit coupling is left out, which can move the gradients at and beside Ir. In our tests it moved some heavy elements' by next to nothing, and Bi's in Bi₂Se₃ by over half."], "caution": "Some of these results are doubtful; see the notes after them.", "values": {"sites": {"Ti1": {"Vzz_1e21_V_per_m2": -4.46, "asymmetry": 0.09, "isotope": "49Ti", "quadrupole_coupling_size_MHz": 26.7, "highest_NQR_line_MHz": 5.71}, "Ti2": {"Vzz_1e21_V_per_m2": -1.15, "asymmetry": 0.96, "isotope": "49Ti", "quadrupole_coupling_size_MHz": 6.87, "highest_NQR_line_MHz": 1.33}, "Ir": {"Vzz_1e21_V_per_m2": -4.83, "asymmetry": 0.71, "Vzz_axis": "at 55° to its shortest bond (to Si)", "isotope": "191Ir", "quadrupole_coupling_size_MHz": 95.3, "highest_NQR_line_MHz": 51.5}, "Si1": {"Vzz_1e21_V_per_m2": 1.46, "asymmetry": 0.1}, "Si2": {"Vzz_1e21_V_per_m2": 1.56, "asymmetry": 0.98}}}, "structure": {"cell": {"a": 3.815, "b": 10.032, "c": 12.389}, "sites": [["Ti", "4c", 0, 0.1477, 0.25], ["Ti", "8f", 0, 0.4329, 0.116], ["Ir", "8f", 0, 0.2751, 0.587], ["Si", "4c", 0, 0.8569, 0.25], ["Si", "8f", 0, 0.1003, 0.0454]], "relaxed_in": "r²SCAN", "starting_structure": "a guess, made by putting other elements into a known structure and scaling its cell"}, "ground_state": {"method": "r²SCAN", "program": "dft", "energy_above_hull_meV_per_atom": 82, "magnetic_order": "none"}, "notes_on_the_results": {"notes": ["By Löwdin's projections in the DFT code, Ir's d orbitals hold 8.11 electrons, and dxy + dx²−y² − (dxz + dyz)/2 − dz² is +0.01, with z along the axis of Vzz. These counts move charge from anions to cations, so they compare only between sites with like neighbours, and to about 0.03 electron. A positive imbalance makes Vzz more positive, but uneven p orbitals, which aren't counted, often outweigh it.", "The gradient at Ir is less sure than the known error says.", "At Ti1, Ti2, Si1 and Si2, a coarser mesh of k-points may change the gradient by up to a quarter, or by 0.04 × 10²¹ V/m² where it is small.", "Where the asymmetry is near 1, Vzz's sign and axis say little."]}, "run_times": {"this_property": ["r²SCAN single point with electric field gradients (16 atoms, 882 k-points): 72 s on 4 vCPUs (Intel Xeon).", "r²SCAN single point with electric field gradients on a coarser k-mesh as a check (16 atoms, 450 k-points): 93 s on 4 vCPUs (Intel Xeon).", "r²SCAN single point (16 atoms, 450 k-points): 11 s on 16 vCPUs (AMD EPYC).", "Together these used 14 vCPU-minutes."]}}